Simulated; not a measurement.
{"formula": "BaBi2Ta2O9", "space_group": "Cmc2_1", "property": "spontaneous polarisation and its reversal", "method": {"name": "r²SCAN, by the Berry phase along a path from a relaxed non-polar structure, at 0 K", "program": "The DFT code, with our own scripts for that structure, the path, the branch and the barrier", "known_error": "In our tests on 22 ferroelectric phases, the polarisation at 0 K was typically 28% from the one measured at finite temperature and usually too high, by half or more in all five with barriers under 5 meV per atom. At worst it was 6.6 times the measured one in SrBi₂Ta₂O₉ and 3.5 times in Sn₂P₂S₆, or 1.9 and 2.3 times other published values, which we took up only after seeing those misses. No measurement tests the barrier or the field."}, "notes": ["The polarisation is the change from the reference, a non-polar structure halfway to the reversed crystal, on the one branch that the Berry phase follows over 7 points of a path from there to the crystal, which are interpolated and not relaxed. It is the charge that this route carries, and one that moves other atoms, or turns whole molecules, can give another size or the opposite sign.", "The reference was relaxed with its symmetry held, and is given with its own axes, origin and order of sites.", "The shifts of the crystal's sites run from the reference to the crystal, and are measured from the mean of the O atoms.", "The reference is the top of the path. Another route could be easier.", "The ideal field comes from the path's steepest slope of the energy against the polarisation, with the whole crystal turning over at once. Real crystals switch at far lower fields, by moving the walls between domains, if they don't break down first.", "References were sought only in the crystal's primitive cell. An antipolar order that needs a larger cell wasn't tried, and could lie far lower, even below the crystal.", "Where a cation has a lone pair, as Pb, Bi and Sn can, r²SCAN can greatly overstate the polar distortion, as it did in PbTiO₃ and Sn₂P₂S₆.", "The values leave out spin–orbit coupling.", "The remaining notes are on the crystal's structure and ground state.", "The crystal's structure is within 0.1 Å of space group Fmm2."], "structure": {"cell": {"a": 25.301, "b": 5.602, "c": 5.637}, "sites": [["Ba", "4a", 0, 0.2499, 0], ["Bi", "8b", 0.201, 0.2517, 0.1176], ["Ta", "8b", 0.0855, 0.2501, 0.506], ["O", "4a", 0, 0.2491, 0.4933], ["O", "8b", 0.0786, 0.4994, 0.2441], ["O", "8b", 0.0791, 0.0008, 0.244], ["O", "8b", 0.1594, 0.2528, 0.4816], ["O", "8b", 0.25, 0.4988, 0.8089]], "relaxed_in": "r²SCAN", "starting_structure": "a guess, made by putting other elements into another crystal's structure, and relaxing or resizing it with learned potentials"}, "values": {"spontaneous_polarisation_μC_per_cm2": 49.4, "switching_barrier_upper_bound_meV_per_atom": 7.9, "polar_well_depth_upper_bound_meV_per_atom": 7.9, "ideal_switching_field_upper_bound_MV_per_cm": 5.0, "its_components_along_the_axes_μC_per_cm2": {"c": 49.4}, "quanta_between_branches_μC_per_cm2": {"c": 22.6}, "shifts_along_the_polarisation_Å": {"Ba": -0.03, "Bi": 0.63, "Ta": 0.0, "O1": -0.07, "O2": -0.06, "O3": -0.07, "O4": -0.14, "O5": 0.3}, "reference_band_gap_eV": 2.72, "reference_energy_above_the_crystal_meV_per_atom": 7.9, "reference_structure": {"space_group": "Cmcm", "cell": {"a": 24.998, "b": 5.586, "c": 5.589}, "sites": [["Ba", "4c", 0, 0.2479, 0.25], ["Bi", "8g", 0.201, 0.2925, 0.25], ["Ta", "8g", 0.0873, 0.7467, 0.25], ["O", "4c", 0, 0.7672, 0.25], ["O", "8e", 0.0856, 0, 0], ["O", "8e", 0.2486, 0, 0], ["O", "8e", 0.4249, 0, 0], ["O", "8g", 0.161, 0.6871, 0.25]]}}, "ground_state": {"method": "r²SCAN", "program": "dft", "energy_above_hull_meV_per_atom": 0, "magnetic_order": "none"}, "notes_on_the_results": {"notes": ["The path has a gap at every point that was calculated.", "Another reference, in space group I4/mmm, lies 17.5 meV per atom above the crystal. Its unrelaxed path's barrier is 17.5 meV per atom. It gives the same polarisation.", "The remaining notes are on the crystal's structure and ground state.", "Without spin–orbit coupling, a wide gap in r²SCAN of an oxide of Bi is typically within about 10% of the measured edge of absorption."]}, "run_times": {"this_property": ["r²SCAN relaxation, 3 runs (28 atoms): from 15 s (100 k-points, 2 steps) to 22 s (36 k-points, 10 steps) on 16 vCPUs (AMD EPYC), summing to 54 s.", "r²SCAN single point (28 atoms, 100 k-points): 13 s on 16 vCPUs (AMD EPYC).", "r²SCAN single point (14 atoms, 200 k-points): 14 s on 4 vCPUs (Intel Xeon).", "r²SCAN single point with band energies (28 atoms, 36 k-points, bands at 43 k-points): 14 s on 16 vCPUs (AMD EPYC).", "r²SCAN single point with band energies, 3 runs: from 8 s (14 atoms, 49 k-points, bands at 11 k-points) to 24 s (28 atoms, 36 k-points, bands at 9 k-points) on 4 vCPUs (AMD EPYC), summing to 46 s.", "r²SCAN single point with Berry-phase polarisation, 13 runs (28 atoms, 5×5×5 k-mesh): 12 to 29 s each on 16 vCPUs, summing to 3.9 min.", "Together these used 88 vCPU-minutes."]}}